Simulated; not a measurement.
{"material": "amorphous SiO₂/largely crystalline HfO₂ with an oxide layer of 75% Sm and 25% Ti", "family": "dipole layers between amorphous silica and largely crystalline hafnia", "design": {"dopant": "Ti", "codopant": "Sm", "share": 75}, "added_cations_1e14_per_cm2": {"Sm": 5.44, "Ti": 1.81}, "method": "Learned potentials made this structure. NEP89 quenched the two films, and PET-MAD relaxed them, and then, with every mass set to 25 u, melted the middle of the stack at 5000 K, held it at 3200 K for 4.5 ps, cooled it to 1400 K in 9 ps and then to 100 K, and relaxed it. r²SCAN in our DFT code at 500 eV (PAW, Γ point, dipole correction) then relaxed it for up to 12 steps, towards 0.12 eV/Å. Atoms tagged 0 stayed where the potentials put them, and those tagged 2 moved as one body. The undoped stacks' and crystalline oxides' values were calculated beforehand in our DFT code, with the same PAW files. A threshold shift is the vacuum step of a blank, which is the same stack with a layer of HfO₂, less this stack's. The learned potential is poor for open 4f shells, so it melted Y in place of Sm, and only the DFT relaxation tells the two apart. There Sm is trivalent, with its 4f electrons held in the core, so their levels are left out of the gap.", "check_against_measurements": "This method missed its check: for six elements, differences between mean shifts were 0.32 V off, where 0.25 was allowed and predicting no change gives 0.44. That supports a large change's direction, and not its size. The other quantities are unchecked. No measured shift was compared for Sm. Measured with Ti alone, in other stacks: about +0.25 V for 1 nm of its oxide (Maeng et al., Applied Physics Letters 96, 082905, 2010).", "limits": "There is no silicon channel, gate metal or fixed charge, and the layer was put at the interface by hand. The potentials have no explicit long-range electrostatics. PET-MAD's energies favour large dipoles more than r²SCAN's do, so it probably exaggerates differences between layers. The slab's free faces can set its gap. The melt's height is fixed by an assumed volume for each oxide, which the added thickness mostly repeats.", "note": "This is one small glass. Its step scatters from glass to glass by 0.6 to 1.2 V, depending on the layer, so only the mean of many is a prediction. A state's shares are as our DFT code divides it among the atoms, and another division would give other shares.", "caution": "Some of these results are doubtful; see the notes after them.", "zero_of_the_shifts": "The blank only adds HfO₂ to HfO₂, which should shift nothing, yet its vacuum step lies 0.26 ± 0.05 V from that of the stack with no layer, for an unknown cause. So the zero of these shifts is unsure by about that much, and those from the blank were mostly more negative than the measured ones.", "threshold_shift_of_all_cells_V": {"mean": -0.375, "standard_error": 0.073, "cells": 128, "mean_from_the_stack_with_no_layer": -0.11}, "r2SCAN": {"vacuum_step_hafnia_less_silica_eV": 0.811, "slab_gap_eV": 3.035, "highest_filled_state_shares": {"O": 0.96, "Si": 0.0, "Hf": 0.04, "Sm": 0.0, "Ti": 0.0}, "lowest_empty_state_shares": {"O": 0.35, "Si": 0.07, "Hf": 0.03, "Sm": 0.02, "Ti": 0.53}, "threshold_shift_V": -2.665, "largest_force_left_eV_per_angstrom": 0.299, "dopants": {"Sm": {"effective_coordination_number": 5.39, "oxygen_bond_angstrom": 2.325, "share_of_its_oxygens_on_Si": 0.25, "share_of_its_oxygens_on_Hf": 0.71}, "Ti": {"effective_coordination_number": 3.31, "oxygen_bond_angstrom": 1.788, "share_of_its_oxygens_on_Si": 0.29, "share_of_its_oxygens_on_Hf": 0.43}}, "Si_O_Si_bridges": 43, "oxygens_on_one_Si": 10, "O_O_bonds": 0}, "structure_from_the_learned_potentials": {"cell_angstrom": [10.5, 10.5, 29.0], "elements": "O O O O O O O O O O Si O O Si O Si O Si Si Si O O Si O Si Si O O O O O O O O O Si Si Si Si O O O O Si Si Si Si O O O O O O Si O Si Si Si O Si Si O O O Si O O O O O O O Hf O O Hf O O O Hf Hf O Hf O Hf Hf Hf Hf O Hf O O Hf O O O Hf Hf Hf O O O O O O O O O O O O Hf Hf O Hf Hf O O O Hf O O Hf O O O O O Hf O O O O O O Hf O O Hf O O O O Hf O Sm O Sm O Sm O O Sm Ti O O O O O Ti O O O Sm Sm", "tags": "000000101001100110010111001110000001011111110011010100101011101010111111111211222211112211212122112222211112221211221211111121212122122122112222111111111111111111111", "positions_angstrom": [[5.554, 1.892, 6.119], [6.562, 4.452, 5.61], [10.26, 9.547, 7.556], [0.335, 1.472, 8.675], [4.855, 10.169, 7.483], [3.696, 0.195, 5.142], [6.485, 9.539, 16.979], [0.95, 10.071, 5.229], [1.412, 8.94, 12.523], [6.982, 8.707, 7.584], [5.445, 3.518, 6.413], [3.218, 6.238, 15.832], [4.552, 0.986, 11.398], [2.313, 3.588, 6.046], [0.058, 5.784, 7.821], [3.57, 7.04, 9.58], [3.728, 7.744, 13.808], [0.138, 5.9, 6.207], [1.889, 1.726, 8.278], [4.6, 7.771, 12.407], [4.656, 7.613, 8.388], [1.978, 7.136, 9.13], [4.077, 7.548, 15.446], [7.736, 3.676, 9.763], [2.177, 0.62, 5.602], [10.296, 10.442, 8.884], [7.233, 4.792, 14.343], [2.002, 3.016, 14.44], [8.77, 2.987, 12.302], [8.821, 9.131, 5.525], [3.919, 3.954, 5.955], [5.776, 3.847, 8.003], [0.394, 7.495, 5.857], [2.238, 0.575, 7.211], [6.264, 9.827, 5.343], [5.637, 10.28, 11.306], [7.304, 8.705, 5.97], [3.119, 1.692, 11.099], [0.655, 6.132, 9.272], [8.429, 5.418, 11.756], [8.822, 10.329, 9.571], [6.966, 6.087, 9.87], [3.788, 7.861, 10.983], [2.551, 4.788, 11.031], [7.601, 5.665, 6.053], [6.919, 4.729, 8.807], [8.476, 9.829, 11.079], [5.353, 9.2, 12.46], [7.612, 5.646, 7.675], [3.724, 5.472, 10.05], [9.173, 5.46, 5.606], [9.74, 10.339, 12.01], [2.057, 3.175, 7.594], [10.387, 9.056, 6.013], [0.84, 9.862, 10.024], [5.102, 0.3, 5.999], [6.764, 7.955, 16.681], [5.566, 8.991, 8.349], [1.192, 4.817, 10.085], [0.849, 10.09, 11.633], [7.781, 3.876, 11.398], [7.103, 7.134, 5.516], [5.538, 6.488, 12.529], [1.957, 2.213, 5.18], [8.311, 6.661, 10.655], [1.336, 4.87, 5.696], [5.751, 9.607, 9.838], [6.262, 3.737, 11.956], [3.051, 3.268, 11.409], [9.821, 6.741, 10.009], [2.842, 1.495, 9.539], [7.203, 0.224, 11.664], [6.576, 2.457, 19.419], [10.349, 9.38, 17.632], [4.911, 7.237, 20.234], [1.343, 7.258, 22.325], [3.04, 0.616, 18.008], [8.357, 7.207, 20.201], [8.343, 5.892, 23.801], [10.093, 4.593, 23.43], [4.845, 2.009, 22.328], [4.845, 5.89, 23.797], [3.033, 2.918, 18.794], [8.344, 9.613, 19.258], [1.811, 9.458, 16.911], [9.963, 6.847, 16.158], [6.591, 9.842, 23.427], [6.596, 4.596, 23.428], [3.094, 4.899, 18.887], [6.555, 8.56, 19.728], [6.592, 8.369, 22.035], [1.631, 3.159, 17.286], [1.342, 2.007, 22.329], [1.228, 7.179, 20.271], [1.342, 8.698, 23.85], [8.341, 0.64, 23.805], [3.076, 10.207, 19.786], [10.121, 8.373, 19.533], [10.091, 9.844, 23.428], [3.094, 3.119, 22.044], [10.093, 3.119, 22.042], [8.34, 8.699, 23.847], [4.846, 3.449, 23.855], [1.4, 0.328, 15.518], [8.736, 10.472, 15.186], [1.004, 9.898, 19.892], [8.627, 5.166, 16.748], [4.84, 0.64, 23.8], [10.093, 8.369, 22.038], [3.093, 8.37, 22.038], [4.227, 3.086, 16.986], [8.342, 7.257, 22.323], [3.067, 6.671, 19.679], [8.288, 7.98, 16.176], [4.842, 7.258, 22.323], [3.094, 4.593, 23.43], [1.683, 2.073, 20.082], [1.344, 5.888, 23.798], [6.341, 1.86, 15.092], [8.437, 5.522, 18.782], [5.678, 7.289, 15.659], [6.684, 1.579, 17.696], [10.128, 3.48, 16.94], [2.82, 8.446, 18.623], [8.344, 3.45, 23.855], [0.611, 4.996, 15.764], [10.09, 5.84, 21.843], [9.572, 1.549, 17.542], [8.343, 2.007, 22.33], [4.645, 2.238, 20.01], [1.342, 3.447, 23.858], [3.085, 0.591, 21.844], [6.804, 4.246, 18.62], [3.093, 5.842, 21.844], [10.089, 0.591, 21.845], [2.8, 4.196, 15.834], [4.842, 8.698, 23.851], [6.59, 0.592, 21.844], [8.563, 10.356, 17.067], [10.002, 6.824, 18.225], [1.34, 0.639, 23.802], [6.595, 5.841, 21.84], [6.596, 3.12, 22.041], [3.091, 9.845, 23.428], [2.221, 5.588, 12.371], [9.422, 4.591, 13.867], [1.879, 0.938, 12.008], [10.211, 1.283, 19.612], [3.707, 8.982, 16.098], [8.039, 1.445, 13.925], [8.271, 1.984, 20.263], [8.114, 8.226, 11.15], [4.956, 0.67, 16.423], [5.759, 4.85, 13.367], [1.138, 7.93, 15.791], [9.11, 2.938, 15.219], [6.725, 7.218, 18.139], [3.836, 0.91, 14.498], [9.698, 4.014, 18.847], [2.206, 1.23, 14.2], [4.63, 4.3, 14.647], [9.905, 6.667, 14.102], [5.074, 9.846, 19.718], [6.449, 3.672, 16.233], [1.466, 7.177, 13.667]]}, "structure_after_r2SCAN": {"cell_angstrom": [10.5, 10.5, 29.0], "elements": "O O O O O O O O O O Si O O Si O Si O Si Si Si O O Si O Si Si O O O O O O O O O Si Si Si Si O O O O Si Si Si Si O O O O O O Si O Si Si Si O Si Si O O O Si O O O O O O O Hf O O Hf O O O Hf Hf O Hf O Hf Hf Hf Hf O Hf O O Hf O O O Hf Hf Hf O O O O O O O O O O O O Hf Hf O Hf Hf O O O Hf O O Hf O O O O O Hf O O O O O O Hf O O Hf O O O O Hf O Sm O Sm O Sm O O Sm Ti O O O O O Ti O O O Sm Sm", "tags": "000000101001100110010111001110000001011111110011010100101011101010111111111211222211112211212122112222211112221211221211111121212122122122112222111111111111111111111", "positions_angstrom": [[5.554, 1.892, 6.119], [6.562, 4.452, 5.61], [10.26, 9.547, 7.556], [0.335, 1.472, 8.675], [4.855, 10.169, 7.483], [3.696, 0.195, 5.142], [6.461, 9.265, 16.79], [0.95, 10.071, 5.229], [1.554, 9.323, 12.685], [6.982, 8.707, 7.584], [5.445, 3.518, 6.413], [3.077, 6.123, 15.652], [4.54, 0.943, 11.374], [2.313, 3.588, 6.046], [0.058, 5.784, 7.821], [3.574, 7.05, 9.568], [3.837, 7.558, 13.68], [0.138, 5.9, 6.207], [1.889, 1.726, 8.278], [4.742, 7.675, 12.333], [4.656, 7.613, 8.388], [1.977, 7.146, 9.134], [4.049, 7.362, 15.338], [7.816, 3.671, 9.65], [2.177, 0.62, 5.602], [10.296, 10.442, 8.884], [7.241, 4.649, 14.254], [1.984, 2.906, 14.182], [9.06, 2.861, 11.993], [8.821, 9.131, 5.525], [3.919, 3.954, 5.955], [5.776, 3.847, 8.003], [0.394, 7.495, 5.857], [2.238, 0.575, 7.211], [6.264, 9.827, 5.343], [5.645, 10.26, 11.296], [7.304, 8.705, 5.97], [3.16, 1.722, 11.035], [0.655, 6.143, 9.264], [8.547, 5.333, 11.648], [8.82, 10.311, 9.544], [6.968, 6.078, 9.86], [3.796, 7.83, 10.984], [2.554, 4.771, 10.966], [7.601, 5.665, 6.053], [6.919, 4.729, 8.807], [8.471, 9.8, 11.048], [5.42, 9.142, 12.422], [7.612, 5.646, 7.675], [3.722, 5.481, 10.024], [9.173, 5.46, 5.606], [9.738, 10.32, 11.968], [2.057, 3.175, 7.594], [10.387, 9.056, 6.013], [0.849, 9.843, 10.013], [5.102, 0.3, 5.999], [6.774, 7.698, 16.487], [5.566, 8.991, 8.349], [1.197, 4.789, 10.012], [0.851, 10.216, 11.594], [7.96, 3.794, 11.301], [7.103, 7.134, 5.516], [5.696, 6.41, 12.359], [1.957, 2.213, 5.18], [8.329, 6.621, 10.652], [1.336, 4.87, 5.696], [5.749, 9.59, 9.827], [6.468, 3.552, 11.892], [3.146, 3.296, 11.318], [9.85, 6.786, 9.997], [2.911, 1.502, 9.474], [7.21, 0.212, 11.602], [6.572, 2.254, 19.32], [10.312, 9.541, 17.638], [4.861, 7.026, 20.019], [1.311, 7.07, 22.124], [2.974, 0.442, 17.897], [8.359, 7.01, 20.024], [8.311, 5.705, 23.6], [10.061, 4.406, 23.229], [4.813, 1.821, 22.127], [4.813, 5.702, 23.596], [2.998, 2.718, 18.623], [8.256, 9.408, 19.09], [1.723, 9.291, 16.856], [9.827, 6.5, 15.87], [6.559, 9.654, 23.226], [6.564, 4.409, 23.227], [3.051, 4.716, 18.605], [6.513, 8.316, 19.529], [6.56, 8.182, 21.834], [1.626, 2.893, 17.07], [1.31, 1.82, 22.128], [1.166, 6.948, 20.053], [1.31, 8.51, 23.649], [8.309, 0.452, 23.603], [3.072, 10.004, 19.671], [10.08, 8.193, 19.369], [10.059, 9.656, 23.227], [3.062, 2.931, 21.842], [10.061, 2.932, 21.841], [8.308, 8.511, 23.646], [4.814, 3.262, 23.653], [1.47, 0.225, 15.46], [8.594, 10.354, 15.114], [1.054, 9.624, 19.815], [8.641, 4.881, 16.632], [4.808, 0.452, 23.599], [10.061, 8.181, 21.837], [3.061, 8.183, 21.837], [4.192, 2.9, 16.82], [8.31, 7.07, 22.122], [3.008, 6.458, 19.474], [8.178, 7.598, 15.745], [4.81, 7.07, 22.122], [3.062, 4.406, 23.229], [1.692, 1.882, 19.915], [1.312, 5.701, 23.597], [6.362, 1.828, 15.068], [8.524, 5.316, 18.678], [5.598, 6.991, 15.595], [6.677, 1.247, 17.657], [10.155, 3.323, 16.741], [2.784, 8.234, 18.421], [8.312, 3.263, 23.653], [0.736, 4.836, 15.638], [10.058, 5.653, 21.641], [9.352, 1.568, 17.302], [8.311, 1.819, 22.128], [4.608, 2.048, 19.821], [1.31, 3.259, 23.656], [3.054, 0.404, 21.642], [6.876, 4.038, 18.543], [3.061, 5.655, 21.642], [10.057, 0.403, 21.643], [2.79, 4.042, 15.675], [4.811, 8.51, 23.65], [6.558, 0.404, 21.642], [8.376, 10.336, 16.99], [9.894, 6.776, 17.943], [1.308, 0.451, 23.601], [6.563, 5.654, 21.639], [6.564, 2.932, 21.839], [3.06, 9.657, 23.227], [2.044, 5.454, 12.324], [10.479, 4.182, 13.362], [1.797, 1.121, 11.83], [10.237, 1.033, 19.349], [3.608, 8.799, 15.909], [8.082, 1.473, 13.799], [8.287, 1.816, 20.075], [8.125, 8.2, 11.137], [4.893, 0.495, 16.293], [5.854, 4.728, 13.253], [0.877, 7.859, 15.729], [9.538, 2.804, 14.828], [6.796, 6.968, 17.943], [3.83, 0.781, 14.232], [9.854, 3.905, 18.696], [2.175, 1.038, 14.053], [4.605, 4.248, 14.485], [10.054, 6.317, 13.838], [5.048, 9.62, 19.506], [6.371, 3.716, 16.165], [1.497, 7.326, 13.63]]}, "notes_on_the_results": {"known_limit": "Where our DFT code holds a lanthanide's 4f shell in the core, it uses pslibrary's PAW files with an added f projector. That projector was set by agreement with VASP, so a repeat in VASP isn't wholly independent. "}, "run_times": ["melt and quench of 2 cells with the learned potential PET-MAD, 64 runs (165 atoms): 2,816 to 5,030 s each on 4 vCPUs (AMD EPYC, Intel Xeon).", "r²SCAN relaxation in our DFT code, 128 runs (165 atoms): 167 to 1,316 s each on 16 vCPUs (AMD EPYC, Intel Xeon).", "HSE06 single point in our DFT code, 4 runs (165 atoms): 504 to 948 s each on 16 vCPUs (AMD EPYC, Intel Xeon)."]}